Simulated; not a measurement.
{"formula": "Pb2B2O5", "space_group": "P1", "property": "point defect", "of": {"defect": "C on O's site", "site": ["O", "1a", 0.9023, 0.4318, 0.407]}, "method": {"name": "r²SCAN supercell at one k-point, searched from several starting structures in PBEsol, relaxed in VASP, given its energies by single points in our DFT code, corrected for its size, and set against HSE06's band edges", "program": "VASP 6.6.1 for the supercells' structures, with our DFT code for their energies, our DFT code for the band edges and the permittivity, and pydefect 0.10.1 for the correction", "known_error": "Twenty-four acceptors' levels were 0.26 eV from measured ones on average, and mostly too deep; formation energies were 0.5 eV off for Schottky and Frenkel pairs, nearly all in halides, and a like calculation of neutral oxygen vacancies was 0.8 eV off. All those tests but the oxygen vacancies' had VASP's energies for the supercells, and not our DFT code's. The cells weren't relaxed again in our DFT code, which would usually change the energies only slightly. A capture's relaxation and emission peak are more sensitive to that."}, "notes": ["Charges from +4 to −2 were calculated, in a supercell of 108 atoms whose images lie 11.7 Å apart. There, at one mean-value k-point, away from Γ, VASP relaxed 25 defect structures with PBEsol, and then, with r²SCAN, the best at each charge that the defect held. A relaxation stops, often at its first step in the second functional, once it is predicted to gain under 4 meV more in the first or 8 meV in the second, and that gain is counted. One that runs out of steps may have up to 50 meV left. The size correction (after Kumagai and Oba) uses a static permittivity of 10.8 to 16.0 by axis. Of three sites it is on the one that is lowest at a charge of −2, by 0.44 and 0.77 eV in PBEsol. Its other charges were started only there, and on another site its levels may differ. Of the 15 sites that O has, only three were calculated.", "The remaining notes are on the crystal's structure and ground state.", "The gap in r²SCAN is typically 20 to 30% too narrow, by our tests.", "With spin–orbit coupling a gap in r²SCAN is usually too narrow, so it needn't be nearer the real one than the gap without."], "caution": "Some of these results are doubtful; see the notes after them.", "values": {"host_band_gap_eV": 3.76, "stable_charges": [4, 3, 1, 0, -2], "further_charges_may_be_stable": true, "transition_levels": [{"charges": "+4/+3", "above_valence_band_eV": 1.66, "below_conduction_band_eV": 2.1}, {"charges": "+3/+1", "above_valence_band_eV": 2.17, "below_conduction_band_eV": 1.59}, {"charges": "+1/0", "above_valence_band_eV": 2.27, "below_conduction_band_eV": 1.49}, {"charges": "0/-2", "above_valence_band_eV": 2.48, "below_conduction_band_eV": 1.29}], "formation_energy_with_fermi_level_at_valence_band_top_eV": {"+4": -4.0, "+3": -2.35, "+2": -0.08, "+1": 2.0, "0": 4.28, "-1": 6.83, "-2": 9.23}, "formation_energy_with_fermi_level_in_mid_gap_eV": 3.3, "growth_for_these_energies": {"favours_the_defect": "most", "chemical_potentials_from_elements_at_0_K_eV": {"C": 0.0, "O": -2.64}, "in_equilibrium_with": ["elemental C", "elemental Pb", "solid PbB₄O₇ from the Materials Project"]}, "unpaired_electrons": {"+4": 0, "+3": 1, "+1": 1, "0": 0, "-2": 0}}, "structure": {"cell": {"a": 6.999, "b": 7.243, "c": 7.843, "alpha": 76.39, "beta": 76.63, "gamma": 73.66}, "sites": [["Pb", "1a", 0, 0, 0], ["Pb", "1a", 0.0168, 0.0841, 0.4871], ["Pb", "1a", 0.1926, 0.5564, 0.328], ["Pb", "1a", 0.566, 0.9541, 0.8559], ["Pb", "1a", 0.6642, 0.4707, 0.6621], ["Pb", "1a", 0.7514, 0.4872, 0.1711], ["B", "1a", 0.0431, 0.6396, 0.7983], ["B", "1a", 0.1895, 0.3099, 0.6991], ["B", "1a", 0.2023, 0.3453, 0.0069], ["B", "1a", 0.4906, 0.8596, 0.3942], ["B", "1a", 0.5234, 0.1634, 0.1583], ["B", "1a", 0.53, 0.1572, 0.4825], ["O", "1a", 0.0334, 0.2586, 0.0983], ["O", "1a", 0.0455, 0.1889, 0.7305], ["O", "1a", 0.0782, 0.5215, 0.6735], ["O", "1a", 0.117, 0.562, 0.9557], ["O", "1a", 0.305, 0.266, 0.8427], ["O", "1a", 0.3255, 0.2877, 0.5236], ["O", "1a", 0.3445, 0.3235, 0.1262], ["O", "1a", 0.4699, 0.9702, 0.2272], ["O", "1a", 0.4866, 0.6675, 0.4335], ["O", "1a", 0.5153, 0.9504, 0.5223], ["O", "1a", 0.614, 0.2102, 0.2933], ["O", "1a", 0.6627, 0.1712, 0.5965], ["O", "1a", 0.6709, 0.1463, 0.9938], ["O", "1a", 0.9023, 0.4318, 0.407], ["O", "1a", 0.9314, 0.8271, 0.7695]], "relaxed_in": "r²SCAN", "starting_structure": "a calculated one from the Materials Project"}, "ground_state": {"method": "r²SCAN", "program": "our DFT code", "energy_above_hull_meV_per_atom": 0, "magnetic_order": "none"}, "notes_on_the_results": {"notes": ["Aligned by the mean electrostatic potential, HSE06's valence-band top lies 0.48 eV below r²SCAN's, and its conduction-band bottom 0.19 eV above r²SCAN's, whose gap is 3.09 eV with the supercell's settings. These values leave out spin–orbit coupling, which narrows the ground state's gap by 0.14 eV. Unless it is said below, a deep level stays put while those edges move, so its depth changes by that edge's shift.", "The formation energies and levels are from single points in our DFT code with r²SCAN, at the same k-point, on the structures that VASP relaxed: the perfect cell's and the defect's at charges of +4, +3, +2, +1, 0, −1 and −2. The elements' energies are our DFT code's too, as the chemical potentials are. The structures, the spins, the orbitals that decide which states count and the relaxation that follows a capture are VASP's. So are r²SCAN's own gap and band edges above, and the energy by which the perfect crystal traps a carrier, which therefore compares only roughly with the energies here.", "The level (+3/+1) takes more than one electron at once, but there the charge +2 lies 0.09 eV higher, so near that a negative U isn't shown. The level (0/−2) takes more than one electron at once, but there the charge −1 lies 0.08 eV higher, so near that a negative U isn't shown.", "At a charge of −2, it has 4 Pb at 2.20 to 2.31 Å, where O had 4 Pb at 2.24 to 2.39 Å. At a charge of 0, it has 1 O at 1.50 Å and 3 Pb at 2.21 to 2.33 Å, where O had 4 Pb at 2.24 to 2.39 Å (of which 1 Pb is now 3.86 Å away), and lies 1.2 Å off the site. At a charge of +1, with one unpaired electron and 60% of the atoms' spin on one C and one O, it has 1 O at 1.39 Å and 3 Pb at 2.28 to 2.48 Å, where O had 4 Pb at 2.24 to 2.39 Å (of which 1 Pb is now 4.02 Å away), and lies 1.2 Å off the site. At a charge of +3, with one unpaired electron and 79% of the atoms' spin on one O, one C and one Pb, it has 1 O at 1.19 Å, where O had 4 Pb at 2.24 to 2.39 Å (of which 4 Pb are now 2.45 to 3.92 Å away), and lies 1.2 Å off the site, and 2 Pb atoms have moved 0.7 to 0.9 Å away from the defect's site. At a charge of +4, it has 1 O at 1.14 Å, where O had 4 Pb at 2.24 to 2.39 Å (of which 4 Pb are now 2.76 to 3.67 Å away), and lies 0.9 Å off the site, and one Pb atom has moved 1.4 Å away from the defect's site.", "O₂ is taken as no richer than at 1000 K and 1 bar, and all else is at 0 K. With the Fermi level less than 1.00 eV above the valence-band top its energy is below zero, so it would form until it had pushed the Fermi level back.", "The size correction reaches 1.6 eV, so the energy at a charge of +4 is less sure. No charge more positive than +4 was calculated, though it may reach one, so a level may be missing, and the formation energy too high. Each charge's spin was chosen at a k-point that splits degenerate levels, and in PBEsol unless another came close there, so a higher one may be the true one. Only the nearest neighbours are listed, so longer bonds may be left out. In such a compound of Pb, HSE06's gap may be too wide as well as too narrow, and the levels' depths err with it. The edges' error also passes into the formation energies of charged states, and of those with a shallow or localised carrier.", "With two or more holes, this defect may have a lower structure than the search found, since the atoms around it can then bond or move in more ways than were tried. So the values that this is likeliest to change aren't given, and the others are for the structures that were found."]}, "run_times": {"this_property": ["Our DFT code, r²SCAN single point (27 atoms, 36 k-points): 12 s on 16 vCPUs (AMD EPYC).", "Our DFT code, HSE06 single point with band energies (27 atoms, 18 k-points, bands at 4 k-points): 3.3 min on 16 vCPUs (AMD EPYC).", "Our DFT code, r²SCAN single point with band energies (27 atoms, 60 k-points, bands at 4 k-points): 17 s on 16 vCPUs (AMD EPYC).", "Our DFT code, r²SCAN DFPT Γ-point phonons, permittivity and Born charges with their ground state (27 atoms, 36 k-points, further k-points of its own for the field's response): 1.8 min on 16 vCPUs (AMD EPYC).", "pydefect, finite-size charge corrections, 34 runs: 2 to 4 s each on 4 vCPUs (AMD EPYC), summing to 85 s.", "Our DFT code, r²SCAN single point, 8 runs (108 atoms, 1 k-point): from 63 s to 2.8 min (spin-polarised, charged cell) on 4 vCPUs (Intel Xeon), summing to 13 min.", "Its runs, timed or not, include those on the perfect crystal, and any on an element, but not those behind its hull of competing phases."]}}